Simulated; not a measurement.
{"formula": "Fe21Al2B6", "space_group": "Fm-3m", "property": "magnetocrystalline anisotropy and orbital moments", "method": {"name": "r²SCAN with spin–orbit coupling, by second variation with a local stand-in for r²SCAN's exchange–correlation kernel in the spins' response", "program": "dft", "known_error": "We haven't tested its orbital moments against measurements."}, "notes": ["Orbital moments are means over a site's atoms, within atomic spheres, in second variation, and positive where parallel to the atom's spin.", "The finest k-mesh has 125 points, with 168 empty bands and a smearing of 0.1 eV.", "An element's sites are numbered as they come in the structure.", "The remaining notes are on the crystal's structure and ground state.", "r²SCAN puts the magnetic metals Cr, Fe and Co too low in energy beside many of their compounds, so one that has been made can seem unstable, most of all where that element is among its competing phases.", "r²SCAN can give a metal moments that are too large, or that the real one lacks, and can choose the wrong order."], "structure": {"cell": {"a": 10.677}, "sites": [["Fe", "4a", 0, 0, 0], ["Fe", "32f", 0.385, 0.385, 0.385], ["Fe", "48h", 0, 0.1724, 0.1724], ["Al", "8c", 0.25, 0.25, 0.25], ["B", "24e", 0.275, 0, 0]], "relaxed_in": "r²SCAN", "starting_structure": "a calculated one from the Alexandria database"}, "values": {"anisotropy_constant_MJ_per_m3": null, "spin_magnetisation_T": 1.91, "orbital_moments_μB": {"spins along a": {"Fe1": 0.059, "Fe2": 0.05, "Fe3": 0.05, "Al": 0.003}}}, "ground_state": {"method": "r²SCAN", "program": "dft", "energy_above_hull_meV_per_atom": 44, "magnetic_order": "ferromagnetic"}, "notes_on_the_results": {"notes": ["Spin–orbit coupling is added to the collinear state by second variation. In r²SCAN the spin moments within atomic spheres are Fe1 3.06, Fe2 2.23, Fe3 2.59, Al −0.11, B −0.20 μB.", "The crystal and its order are cubic, so to second order in the coupling no direction is favoured. The fourth-order constant that is left isn't calculated. In a metal it is usually some hundredths of a MJ/m³, but can be much more where an atom has a large orbital moment."]}, "run_times": {"this_property": ["r²SCAN single point with force-theorem magnetic anisotropy (29 atoms, 5×5×5 k-mesh, spin-polarised): 48 s on 16 vCPUs (AMD EPYC)."]}}